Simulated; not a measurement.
{"formula": "CaPd2Si2", "space_group": "P4/nmm", "property": "optical response and colour of a metal", "method": {"name": "r²SCAN", "program": "dft", "known_error": "In our tests on 21 metals, its reflectance near 633 nm missed the measured one by 4 percentage points in the median, but by 19 to 28 in copper, TiN and AuAl₂, and in an earlier test by 38 in VN."}, "notes": ["The spectrum is that of independent particles, without local fields or spin–orbit coupling. The free electrons' damping isn't calculated, but taken as 0.1 eV. The transitions between bands are smeared by 0.1 eV, and their lifetimes, which would smooth peaks and dips, are left out.", "A reflectance is a flat surface's at normal incidence, and the colour is that of its mirror reflection in daylight. They and ε are means over polarisations. The film is free-standing and has that mean ε, and the sunlight is AM1.5G. The sphere is far smaller than the wavelength, and a value for a range is a mean over photon energy.", "The lowest plasmon is taken as the first energy at which ε₁ rises through zero with an ε₂ under 2, or under 5 if that zero is sharp. The strongest peak of energy loss can lie far higher. Over 8 eV ε₁ often grazes zero, so the plasmon can be many eV wide, and another zero could have counted. Its energy hasn't been tested against measurement."], "caution": "The crystal's structure or ground state is in some doubt; see the notes after the results.", "values": {"unscreened_plasma_energy_of_free_electrons_eV": 5.45, "least_unscreened_plasma_energy_over_polarisations_eV": 3.98, "polarisation_of_plasmon_and_onset": "across c", "lowest_plasmon_eV": 14.88, "interband_onset_eV": null, "reflectance_percent": {"450 nm": 51, "550 nm": 67, "633 nm": 72, "650 nm": 72}, "permittivity_at_633_nm": {"ε1": -13, "ε2": 12}, "interband_ε2": {"0.5 eV": 49, "0.75 eV": 61, "1 eV": 36, "1.25 eV": 27, "1.5 eV": 18, "2 eV": 11, "3 eV": 4.9, "5 eV": 6.2}, "plasmonic_quality_−ε1/ε2_at_633_nm": 1.1, "colour_CIELAB": {"L*": 86, "a*": -2, "b*": 13, "C*": 13}, "sunlight_absorbed_by_an_opaque_piece_percent": 30, "daylight_through_a_10_nm_film_percent": 40, "width_of_hyperbolic_range_eV": 0.0, "absorption_of_a_small_sphere_in_water_um2_per_um3": {"400 to 700 nm": 35, "700 to 1350 nm": 4.2}, "mean_interband_ε2_from_800_to_2500_nm": 39}, "structure": {"origin_choice": 2, "cell": {"a": 4.164, "c": 10.062}, "sites": [["Ca", "2c", 0.25, 0.25, 0.2535], ["Pd", "2a", 0.75, 0.25, 0], ["Pd", "2c", 0.25, 0.25, 0.6286], ["Si", "2b", 0.75, 0.25, 0.5], ["Si", "2c", 0.25, 0.25, 0.8719]], "relaxed_in": "r²SCAN", "starting_structure": "a calculated one from the Open Quantum Materials Database"}, "ground_state": {"method": "r²SCAN", "program": "dft", "energy_above_hull_meV_per_atom": 50, "magnetic_order": "none"}, "notes_on_the_results": {"notes": ["The free electrons' plasma energy is 5.45 eV (6.1 across c and 4.0 along c). The plasmon is given for light polarised across c, where the crystal conducts best. That polarisation's ε₁ first rises through zero at 3.74 eV, but with an ε₂ of 5.0 that is too damped to count as a plasmon. With such a loss a zero counts only if its width is under a fifth of its energy, and this one's width is more than that energy. The lowest zero that is sharp, or has little loss, is the plasmon at 14.88 eV. By axis, the lowest plasmons are: none under 8 eV (a zero at 3.74 eV is too damped) across c and 3.34 eV (a zero at 0.46 eV is too damped) along c.", "Up to 8 eV, the mean ε₂ of the transitions between bands has local peaks of 65 at 0.7 eV and 6.6 at 5.3 eV. For light polarised across c, the ε₂ of the transitions between bands is already over 1 at 0.3 eV, the lowest energy that is looked at, so no onset is given. A clear window, in which it stays under 1 just above the plasmon, is looked for only where the plasmon lies under 5 eV.", "At 633 nm, depending on the polarisation, it reflects 73% across c and 71% along c, a contrast of 3 points by the unrounded values.", "Between 0.5 and 5 eV, a small sphere of it in water absorbs with its most prominent peak at 3.08 eV, where its cross-section for each volume is 69 μm² per μm³ and ε is −2.2 + 3.3i. The sphere's plasmon needs ε₁ near −3.5 and a small ε₂.", "From 5.77 eV to 6.65 eV, ε₁ is negative for one polarisation and positive for another, and that is the widest of several such stretches. But to count as hyperbolic it has to be larger in size than ε₂ in both, and no such range is 0.05 eV wide. Within that stretch it comes nearest at 6.06 eV, where ε is 1.3 + 5.8i across c and −1.4 + 6.2i along c.", "The remaining notes are on the crystal's structure and ground state.", "The crystal lies 50 meV per atom above another structure of this formula, one from the Materials Project in space group I4/mmm."]}, "run_times": {"this_property": ["r²SCAN single point with independent-particle optics (10 atoms, 384 k-points, 192-point k-mesh for the optics, 140 bands, k·p interpolation between the k-points): 1.7 min on 4 vCPUs (Intel Xeon)."]}}